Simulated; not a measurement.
{"property": "capture of carriers at a defect's level", "host": "germanium", "formula": "Ge", "space_group": "Fd-3m", "defect": "Co on a site of Ge", "symbol": "Co_Ge", "level": "(-1/-2)", "series": ["Capture at the levels of Co_Ge in germanium", "Capture at the (-1/-2) level of Co_Ge in germanium, alone and with a neighbouring defect", "Capture at the (-1/-2) level of defects on a site of Ge in germanium", "Capture at the (-1/-2) level of Co on a group-IV site, in several hosts"], "method": "Every value is calculated by DFT, and not measured, in our plane-wave PAW DFT code. Each is under its method's name: the screened hybrid HSE06; DD-r²SCAN, which is r²SCAN with a share of 1/ε∞ = 0.065 of unscreened exact exchange; the middle-range hybrid HISS; or plain r²SCAN, whose gap is too narrow. The cell has 216 sites, on the measured lattice (at 298 K, doi:10.1107/S0021889875010965), with a shifted 2×2×2 k-mesh and smooth cutoffs centred on 390 eV (HSE06 and HISS) and 510 eV (DD-r²SCAN and r²SCAN). The defect's runs and the band edges take large frozen cores for Ge. Each charge's start came from a search of many sites, shapes and spins in r²SCAN and HSE06. HSE06 relaxed those starts. To find two states that a downhill path joins, one charge's structure is then given the other charge and relaxed. Each method relaxed both states at those spins, and followed each along the line through the minima, with closed shells kept unpolarised. Lower electronic states were searched for at both minima's structures, and not at the other points. The points take a looser SCF tolerance than the default, which moved a test's energy by under 0.2 meV. Where the carrier leaves its orbital on the defect, the difference of the two curves is extended as a straight line. Levels have Kumagai and Oba's correction (Phys. Rev. B 89, 195205), and count from that method's own band edges. Cross-sections follow Alkauskas, Yan and Van de Walle (Phys. Rev. B 90, 075202), on each method's anharmonic curves. All take HSE06's electron–phonon coupling with the bands within 26 meV of the edge, uncorrected for the cell's charge, and a point charge's Sommerfeld factor at HSE06's harmonic mean mass. That analysis is by our own code. There is no spin–orbit coupling, dispersion term, vibrational entropy or narrowing of the gap by vibrations.", "lab_check": {"result": "This kind missed most of the marks that were set before it was compared with measurements. Only its levels passed. The figures are HSE06's, mostly for Si, Ge and GaN, and no gate oxide or silicon nitride was checked.", "levels": "Passed in HSE06 and DD-r²SCAN, and missed in the other two. 55 of 57 were found, and missed by 0.13 eV on average (10% of the gap), and by up to 0.67. DD-r²SCAN's missed by 0.13, HISS's by 0.18 and r²SCAN's by 0.28. Differences within a host missed by 0.14 eV, which is 90% of their mean size, though those over 0.2 eV had the right sign in 93% of pairs. The only three in oxides (Ga₂O₃ and ZnO) were all about 0.4 eV too shallow (34 to 71% of their depth). HSE06's gaps of GaN and AlN are 8% too narrow, and the other hybrids' 5 to 16% too wide. Oxides' gaps may be further off.", "relaxation_energies": "Missed. 20 were too large by 0.17 eV on average (53% of the measured mean), as an offset and not a factor, and the other hybrids' were larger still. In GaN about 0.07 eV of that comes from how the measured ones are defined. Changes within a host were good to 28%, and those over 0.1 eV had the right sign in 96% of pairs. Ten phonon energies were 37% too low, largely as they leave out the ions beyond the cell.", "light": "Missed. All 16 energies were too low, by 0.45 eV on average (17%; DD-r²SCAN's missed by 12% and HISS's by 11%) and by up to 1.3 in ZnO, though changes over 0.2 eV within a host all had the right sign. Ten widths in GaN were within 11% on average, but their order was unreliable.", "cross_sections": "Missed badly. 30 of 44 got a value. The 16 that release under three times their relaxation energy were off by a median factor of 10, and by up to 10⁵. The other 14 were off by a median factor of about 6,000, and by up to 10¹⁰ or more, nearly all too low, as were all 7 at attractive centres.", "barriers": "Missed. The cross-sections' own had a value for only 11, which missed by 0.02 eV on average, or as much as their size. Of the 16 classical barriers on the curves, 8 were under 0.1 eV, and the rest were 0.12 to 2.3 eV. So a high barrier or a small cross-section here doesn't show that the real capture is slow."}, "known_error": "A random sample, of 69 levels of 25 defects, was repeated in HSE06 in a cell about twice as large, at one k-point. In gaps over 2 eV the levels moved by 0.3% of the gap on average, the relaxation energies by 1.5% of their mean and the barriers by 5% of theirs. In narrower gaps those were 1.3%, 7% and 27%, the last mostly in a few cases. Cross-sections typically moved under twofold, but at worst by over 10⁵ (in Ge). By the later, fuller set of those repeats, about one in nine distances between the minima, and one in seven Huang–Rhys factors, moved by 10% or more. Searching 26 crossings in all coordinates changed their barriers by about 20% of their mean, and lowered 5 by over 0.1 eV. In a small cell, VASP's HSE06 repeated 172 sums of the two relaxation energies to 0.3% of their mean in the wider gaps, and to 0.5% in the narrower. In one more it ended in another electronic state, and was 55% higher. A barrier that rests on an extended curve is rough. Searching 47 defects again, with three times the random moves, found a state that was over 0.1 eV lower at 5 of their 154 stable charges (3%), all in oxides.", "definitions": "Q is the mass-weighted distance along the straight line from the higher charge's minimum (x = 0) to the lower's (x = 1). A charge's relaxation energy is its energy at the other's structure above its own minimum. Its phonon energy is from the cell's curvature along Q about that minimum, and its Huang–Rhys factor counts the phonons in its relaxation. A barrier on the curves is the least classical energy at which the two states meet, with the carrier at its band's edge. Tunnelling or a crossing off the line can make a real activation energy far lower, and a repulsive centre's field adds to it. Marcus's is (released − λ)²/4λ, for the mean relaxation energy λ, where the two are within twofold. A capture is inverted if it releases more than the final charge's relaxation energy. Light's energies are vertical ones, between the level and that band's edge. They're given where they lie in the gap and both charges keep the carrier on the defect, and don't show that it glows. A width is at half height, for a Gaussian. It takes one vibration along the line for all those in the cell, and so is narrower than they would give wherever soft and stiff ones both take part. A cross-section is for direct capture by many phonons alone, into one final structure, and is the coefficient over √(3kT/m), with the density-of-states mass. It leaves out capture through excited or hydrogen-like states, other vibrations, Auger capture and light, so a real one can be far larger. The carrier is taken to be in its band, though many oxides trap holes by themselves. A host's atom between the sites, with an empty site beside it, has sometimes just swung aside by about 1 Å, with its bonds whole. A small v is a vacancy.", "notes_with_values_in_HSE06_unless_they_name_another_method": ["Some of these results are doubtful; see the notes after them."], "band_gap_eV": {"HSE06": 0.79, "DD-r²SCAN": 0.7, "HISS": 1.06, "r²SCAN": 0.45}, "level_above_valence_band_eV": {"HSE06": 0.3, "DD-r²SCAN": 0.34, "HISS": 0.35, "r²SCAN": 0.31}, "distance_between_the_minima_u½Å": {"HSE06": 1.29, "DD-r²SCAN": 1.13, "HISS": 1.58, "r²SCAN": 1.04}, "longest_move_of_an_atom_Å": {"HSE06": 0.05, "DD-r²SCAN": 0.04, "HISS": 0.07, "r²SCAN": 0.03}, "states": [{"charge": -1, "net_spin_μB": 2, "structure_in_HSE06": "One Co lies on a 4-fold site of Ge, with 4 Ge at 2.36 to 2.38 Å.", "relaxation_energy_eV": {"HSE06": 0.03, "DD-r²SCAN": 0.03, "HISS": 0.05, "r²SCAN": 0.02}, "phonon_energy_meV": {"HSE06": 13, "DD-r²SCAN": 13, "HISS": 13, "r²SCAN": 14}, "Huang_Rhys_factor": {"HSE06": 2.5, "DD-r²SCAN": 2.0, "HISS": 3.6, "r²SCAN": 1.6}}, {"charge": -2, "net_spin_μB": 3, "structure_in_HSE06": "One Co lies on a 4-fold site of Ge, with 4 Ge at 2.36 Å.", "relaxation_energy_eV": {"HSE06": 0.04, "DD-r²SCAN": 0.03, "HISS": 0.07, "r²SCAN": 0.03}, "phonon_energy_meV": {"HSE06": 14, "DD-r²SCAN": 15, "HISS": 15, "r²SCAN": 15}, "Huang_Rhys_factor": {"HSE06": 2.8, "DD-r²SCAN": 2.2, "HISS": 4.5, "r²SCAN": 1.9}}], "electron_capture": {"reaction": "Co_Ge(-1) + e⁻ → Co_Ge(-2)", "centre": "repulsive", "energy_released_eV": {"HSE06": 0.49, "DD-r²SCAN": 0.37, "HISS": 0.71, "r²SCAN": 0.13}, "barrier_on_the_curves_eV": {"HSE06": 0.71, "DD-r²SCAN": 0.52, "HISS": 1.06, "r²SCAN": 0.08}, "Marcus's_barrier_eV": {"HSE06": 1.47, "DD-r²SCAN": 0.95, "HISS": 1.85, "r²SCAN": 0.12}, "emitted_light_eV": {"HSE06": 0.45, "DD-r²SCAN": 0.34, "HISS": 0.64, "r²SCAN": 0.11}, "its_width_at_0_K_eV": {"HSE06": 0.06, "DD-r²SCAN": 0.05, "HISS": 0.08, "r²SCAN": 0.05}, "absorbed_light_that_frees_the_carrier_eV": {"HSE06": 0.52, "DD-r²SCAN": 0.39, "HISS": 0.76, "r²SCAN": 0.16}, "doubts_on_the_cross_section": "In HSE06 the capture releases over three times its relaxation energy, where one vibration gives far too little, and other routes usually take over. The coupling is that of one of several orbitals of nearly the same energy, so the carrier's own may differ.", "direct_multiphonon_cross_section_at_300_K_cm²": {"HSE06": "under 1e-24", "DD-r²SCAN": 1.8e-23, "HISS": "under 1e-24", "r²SCAN": 3.4e-18}, "in_HSE06": {"coupling_eV_per_u½Å": 0.0016, "coupling_taken_at": "Co_Ge(-2)", "Sommerfeld_factor_at_300_K": 0.17}}, "hole_capture": {"reaction": "Co_Ge(-2) + h⁺ → Co_Ge(-1)", "centre": "attractive", "energy_released_eV": {"HSE06": 0.3, "DD-r²SCAN": 0.34, "HISS": 0.35, "r²SCAN": 0.31}, "barrier_rests_on_an_extended_curve_in": "HSE06, DD-r²SCAN, HISS and r²SCAN", "barrier_on_the_curves_eV": {"HSE06": 0.75, "DD-r²SCAN": 1.04, "HISS": 0.72, "r²SCAN": 1.04}, "Marcus's_barrier_eV": {"HSE06": 0.49, "DD-r²SCAN": 0.79, "HISS": 0.38, "r²SCAN": 0.85}, "emitted_light_eV": {"HSE06": 0.27, "DD-r²SCAN": 0.31, "HISS": 0.3, "r²SCAN": 0.29}, "its_width_at_0_K_eV": {"HSE06": 0.04, "DD-r²SCAN": 0.04, "HISS": 0.05}, "absorbed_light_that_frees_the_carrier_eV": {"HSE06": 0.34, "DD-r²SCAN": 0.37, "HISS": 0.42, "r²SCAN": 0.34}, "no_cross_section": "No usable electron–phonon coupling was obtained."}, "agreement_between_methods": {"the_level_lies": {"in the gap's lower half": "HSE06, DD-r²SCAN and HISS", "in the gap's upper half": "r²SCAN"}, "the_lower_barrier_on_the_curves_is": {"neither, within 0.05 eV or both too high": "HSE06", "the electron's": "DD-r²SCAN and r²SCAN", "the hole's": "HISS"}, "the_electron's_capture_is": {"inverted": "HSE06, DD-r²SCAN, HISS and r²SCAN"}, "the_hole's_capture_is": {"inverted": "HSE06, DD-r²SCAN, HISS and r²SCAN"}, "range_of_λ_among_the_hybrids_as_percent_of_its_mean": 68}, "atoms_in_HSE06": {"orbital_that_takes_the_carrier": "By Löwdin's projections at x = 0.5 and one k-point, which can make like atoms differ, it has 14% on Ge4 (mostly p) and 14% on Ge3 (mostly p), and 24% on the half of the atoms that is furthest from the defect.", "bonds_and_near_distances_that_change_most_Å_from_-1_to_-2": ["Ge5–Ge3 2.466 → 2.444", "Ge6–Ge4 2.466 → 2.444", "Ge5–Ge7 2.463 → 2.441", "Ge6–Ge8 2.463 → 2.441", "Ge4–Co1 2.378 → 2.359", "Ge3–Co1 2.377 → 2.359"], "columns": "atom | place at x = 0, in Å from the defect's middle | move to x = 1, in Å | moments at x = 0 and 1, in μB", "nearest_atoms": ["Co1 | 0.00 0.00 0.00 | 0.01 0.00 0.00 | 2.23 2.37", "Ge1 | -1.34 1.37 -1.37 | -0.01 -0.01 0.01 | 0.03 0.04", "Ge2 | -1.34 -1.37 1.37 | -0.01 0.01 -0.01 | 0.03 0.04", "Ge3 | 1.42 -1.35 -1.35 | -0.04 -0.01 -0.01 | -0.05 0.04", "Ge4 | 1.42 1.35 1.35 | -0.04 0.01 0.01 | -0.05 0.04", "Ge5 | 0.03 -2.79 -2.79 | 0.02 -0.03 -0.03 | -0.02 0.01", "Ge6 | 0.03 2.79 2.79 | 0.02 0.03 0.03 | -0.02 0.01", "Ge7 | 1.42 -4.23 -4.22 | 0.00 -0.02 -0.02 | -0.01 0.01", "Ge8 | 1.42 4.23 4.23 | 0.00 0.02 0.02 | -0.01 0.01"]}, "curves_in_HSE06": {"columns": "x | Q in u½Å | the cell's energy in eV above its own minimum, of Co_Ge(-1) | of Co_Ge(-2). Brackets mark a point that the curve leaves out, as one charge's electrons are changing their state there or before it, and a dash one that wasn't obtained.", "points": ["-8.61 | -11.09 | 2.583 | (3.332)", "-6.31 | -8.13 | 1.395 | 2.068", "-4.21 | -5.43 | 0.612 | 1.072", "-2.10 | -2.71 | 0.147 | 0.385", "0.00 | 0.00 | 0.000 | 0.040", "0.25 | 0.32 | 0.002 | 0.023", "0.50 | 0.64 | 0.008 | 0.010", "0.75 | 0.97 | 0.017 | 0.003", "1.00 | 1.29 | 0.031 | 0.000", "2.86 | 3.68 | (0.169) | 0.140", "4.85 | 6.25 | – | 0.598", "6.90 | 8.89 | – | 1.395", "9.09 | 11.71 | – | 2.592"]}, "host_crystal": {"primitive_cell_Å": ["0.0000 2.8289 -2.8289", "-2.8285 -2.8288 0.0000", "0.0000 2.8289 2.8289"], "supercell_matrix": [[3, 6, 3], [3, 0, 3], [3, 0, -3]], "nearest_image_Å": 17, "means_over_directions_in_HSE06": {"optical_permittivity": 15.36, "static_permittivity": 15.4}, "masses_of_one_band_and_valley_in_HSE06": {"electron": {"density_of_states": 0.21, "harmonic_mean": 0.12}, "hole": {"density_of_states": 0.39, "harmonic_mean": 0.077}}}, "notes_on_the_results": {"notes_with_values_in_HSE06_unless_they_name_another_method": ["In DD-r²SCAN and r²SCAN the carrier's orbital reaches across much of the cell, so its values may depend on the cell's size.", "In r²SCAN the carrier changes its orbital on the defect between the minima. The curves keep to one orbital, so barriers beyond that change are less sure.", "This level was among the lab check's worse misses: in HSE06 the electron's cross-section was at least 9 decades too small."]}, "run_times": ["HSE06 relaxation and search for lower electronic states in our DFT code, 3 runs (216 atoms): 46 to 80 s each on one H200.", "HSE06 in our DFT code: both charges' relaxations, the points of both curves, and the searches for lower electronic states (216 atoms): 605 s on one H200.", "HSE06 relaxation of the perfect supercell, and band edges in the primitive cell, in our DFT code (216 atoms): 19 s on one H200.", "HSE06 electron–phonon couplings with the band edges in our DFT code (216 atoms): 457 s on one H200.", "DD-r²SCAN in our DFT code: both charges' relaxations, the points of both curves, and the searches for lower electronic states (216 atoms): 861 s on one H200.", "DD-r²SCAN relaxation of the perfect supercell, and band edges in the primitive cell, in our DFT code (216 atoms): 24 s on one H200.", "HISS in our DFT code: both charges' relaxations, the points of both curves, and the searches for lower electronic states (216 atoms): 625 s on one H200.", "HISS relaxation of the perfect supercell, and band edges in the primitive cell, in our DFT code (216 atoms): 32 s on one H200.", "r²SCAN in our DFT code: both charges' relaxations, the points of both curves, and the searches for lower electronic states (216 atoms): 3,473 s on 32 vCPUs (AMD EPYC).", "r²SCAN relaxation of the perfect supercell, and band edges in the primitive cell, in our DFT code (216 atoms): 76 s on 32 vCPUs (AMD EPYC)."]}